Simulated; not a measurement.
{"formula": "MgSnAsP", "space_group": "I2_12_12_1", "property": "point defect", "of": {"defect": "Mg on Sn's site"}, "method": {"name": "HSE06 supercell at one k-point, with the atoms held where r²SCAN+rVV10 left them after a search in PBEsol, and corrected for its size", "program": "VASP 6.6.1, with our DFT code for the band gap and the permittivities, and pydefect 0.10.1 for the correction", "known_error": "This sort of defect wasn't checked systematically, but donors' levels deeper than 0.1 eV were 0.3 eV from measured ones on average, and anion vacancies' 0.5 eV; it binds localised holes less deeply than our study in r²SCAN, by up to 2 eV in the widest gaps."}, "notes": ["Charges from 0 to −2 were calculated, in a supercell of 48 atoms whose images lie 11.1 Å apart. There, at one mean-value k-point, away from Γ, VASP relaxed nine defect structures with PBEsol, and then, with r²SCAN+rVV10, the best at each charge that the defect held. A relaxation stops, often at its first step in the second functional, once it is predicted to gain under 4 meV more in the first or 8 meV in the second, and that gain is counted. One that runs out of steps may have up to 50 meV left. The size correction (after Kumagai and Oba) uses a static permittivity of 10.9 to 11.8 by axis.", "This Mg has no valence electron left to give once the defect's charge is −2, so at 0 the further holes are on the host's atoms, some of which may have formed a new bond. Only the nearest neighbours are listed, so longer bonds may be left out.", "The remaining notes are on the crystal's structure and ground state.", "The gap in r²SCAN+rVV10 is typically 20 to 30% too narrow, by our tests."], "caution": "Some of these results are doubtful; see the notes after them.", "structure": {"cell": {"a": 5.934, "b": 6.011, "c": 11.674}, "sites": [["Mg", "4c", 0, 0.25, 0.1169], ["Sn", "4c", 0, 0.25, 0.6235], ["As", "4a", 0.7562, 0, 0.25], ["P", "4b", 0.25, 0.9916, 0]], "relaxed_in": "r²SCAN+rVV10", "starting_structure": "a calculated one from the Open Quantum Materials Database"}, "values": {"host_band_gap_eV": 1.71, "stable_charges": [0, -1, -2], "further_charges_may_be_stable": true, "transition_levels": [{"charges": "0/-1", "above_valence_band_eV": null, "below_conduction_band_eV": null}, {"charges": "-1/-2", "above_valence_band_eV": 0.67, "below_conduction_band_eV": 1.04}]}, "ground_state": {"method": "r²SCAN+rVV10", "program": "our DFT code", "energy_above_hull_meV_per_atom": 3, "magnetic_order": "none"}, "notes_on_the_results": {"notes": ["VASP then ran HSE06 on four of the defect's structures and on the perfect cell, with the atoms held. Those are the states that were stable in r²SCAN or might become so, and the hybrid hasn't tested any other charge. The valence-band top is the perfect cell's highest level, moved by r²SCAN's step from its k-point to the true top, and the gap of 1.7 eV is HSE06's by our DFT code. These values leave out spin–orbit coupling, which narrows the ground state's gap by 0.04 eV.", "A carrier that is widely spread in r²SCAN isn't shown to be localised in the hybrid. In so small a cell its exchange with itself and the size correction then make its level too deep, so that isn't settled. In our tests such acceptors came out 0.15 to 0.35 eV deeper than measured.", "As the Fermi level rises through the gap, the defect's charge goes from 0 to −1, then −2. (0/−1) isn't settled, and came out 0.24 eV above the valence-band top and 1.48 eV below the conduction-band bottom. (−1/−2) lies 0.67 eV above the valence-band top and 1.04 eV below the conduction-band bottom. No positive state was found to be stable in the gap.", "Counting from the valence-band top, the study from r²SCAN+rVV10's energies, in the same gap, has (0/−1) not settled; (−1/−2) at 0.74 eV. That study's energy at a charge of −1 isn't plain r²SCAN's, whose self-interaction tends to spread a carrier. The trapped hole's energy is taken from its orbital, as calculated in the same structure without that carrier.", "At a charge of −2, it has 2 P at 2.51 Å and 2 As at 2.57 Å, where Sn had 2 P at 2.53 Å and 2 As at 2.60 Å. At a charge of −1, with one unpaired electron and 62% of the atoms' spin on two As, it has 2 P at 2.46 to 2.49 Å and 2 As at 2.59 to 2.76 Å, where Sn had 2 P at 2.53 Å and 2 As at 2.60 Å. At a charge of 0, it has 2 As at 2.48 Å and 2 P at 2.53 to 2.58 Å, where Sn had 2 P at 2.53 Å and 2 As at 2.60 Å, and lies 0.6 Å off the site, and 2 P atoms have moved 0.9 to 1.0 Å off their sites.", "At a charge of −1 a carrier has a wide orbital, which in so small a cell gains up to 0.10 eV too much by exchange with itself, so it may be bound that much less. With self-interaction taken out, the study in r²SCAN traps a hole 0.74 eV from the valence-band top, at a charge of −1. Methods can differ by half an eV or more on such a carrier, even on one structure.", "No run was made at a positive charge, since the search stops where PBEsol shows no level of the defect's own for more holes, so such a state isn't ruled out."]}, "run_times": {"this_property": ["Our DFT code, r²SCAN single point, 2 runs (8 atoms): 4 s (48 k-points) and 14 s (200 k-points) on 4 vCPUs.", "Our DFT code, r²SCAN single point with band energies, 3 runs (8 atoms): from 5 s (5×5×5 k-mesh, bands at 4 k-points) to 22 s (48 k-points, bands at 76 k-points) on 4 vCPUs, summing to 41 s.", "Our DFT code, HSE06 single point with band energies (8 atoms, 75 k-points, bands at 3 k-points): 69 s on 16 vCPUs (AMD EPYC).", "Our DFT code, r²SCAN DFPT Γ-point phonons, permittivity and Born charges with their ground state (8 atoms, 135 k-points, 540-point k-mesh for the density and further k-points of its own for the field's response): 82 s on 16 vCPUs (AMD EPYC).", "pydefect, finite-size charge corrections, 13 runs: 2 to 3 s each on 4 vCPUs, summing to 29 s.", "Its runs, timed or not, include those on the perfect crystal, and the semilocal search for the defect's structures."]}}